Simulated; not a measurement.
{"formula": "Cd(BF4)2", "space_group": "C2/c", "property": "orbital make-up of the electronic states", "method": {"name": "r²SCAN, with Löwdin's projections of the states", "program": "our DFT code", "known_error": "In our tests on 61 crystals, our DFT code and VASP agreed within 0.05 eV on a centre and 1 point on a share nine times in ten, but another choice of orbitals often changes a share by 10 to 60% of itself, and typically moves a centre by 0.1 eV, or by 0.3 for an early metal's d and 0.7 for a metal's p."}, "notes": ["Our DFT code projects the states on free atoms' orbitals, made orthogonal by Löwdin's method, and our own script averages over energy, so counts and shares are approximate.", "A shell's centre is the mean energy of the middle 80% of its filled states, over all its element's atoms, and its marks are the means around their 10% and 90% points. Its count includes its share of the bonds, so a formally empty shell has one too.", "What a shell has below the lowest energy that is counted, as in the 2s bands of N, O and F, is left out, so its count can be short.", "In our tests against measurement (in arXiv:1505.05245 and arXiv:2007.11150), r²SCAN put the d states of Zn and Cd 1.6 to 3.2 eV too high.", "Energies are from the valence-band top, and states are counted down to −12 eV, or −17 for Cd 4d. A shell may have gaps between its marks, so its centre is a mean and needn't be a level. Weight in a distant band can pull a mark far out, and the centre too.", "The shares of the highest filled and the lowest empty state are means over any states that are degenerate with them. Those within 0.3 eV can differ, since a flatter band nearby can outweigh that state.", "The remaining notes are on the crystal's structure and ground state.", "The gap of a halide in r²SCAN is typically 25 to 35% too narrow, by our tests."], "caution": "Some of these results are doubtful; see the notes after them.", "values": {"filled_shells": {"Cd 4d": {"electrons_per_atom": 10.0, "centre_eV": -4.32, "lower_mark_eV": -5.3, "upper_mark_eV": -2.4}, "B 2p": {"electrons_per_atom": 0.8, "centre_eV": -4.15, "lower_mark_eV": -5.1, "upper_mark_eV": -2.7}, "F 2p": {"electrons_per_atom": 5.6, "centre_eV": -1.95, "lower_mark_eV": -5.1, "upper_mark_eV": -0.2}}, "shares_within_0.3_eV_of_the_valence_band_top_percent": {"F 2p": 97, "Cd 4d": 3}, "shares_within_0.3_eV_of_the_conduction_band_bottom_percent": {"F 2p": 7, "B 2p": 1, "the rest": 91}, "shares_of_the_highest_filled_state_percent": {"F 2p": 93, "Cd 4d": 7}, "shares_of_the_lowest_empty_state_percent": {"F 2p": 6, "B 2p": 1, "the rest": 94}}, "structure": {"cell": {"a": 8.963, "b": 6.655, "c": 9.565, "beta": 103.1}, "sites": [["Cd", "4e", 0, 0.1687, 0.25], ["B", "8f", 0.2084, 0.0127, 0.5887], ["F", "8f", 0.1107, 0.1234, 0.6542], ["F", "8f", 0.1381, 0.452, 0.3456], ["F", "8f", 0.1713, 0.1911, 0.1051], ["F", "8f", 0.1839, 0.0606, 0.4423]], "relaxed_in": "r²SCAN", "starting_structure": "a calculated one from the Alexandria database"}, "ground_state": {"method": "r²SCAN", "program": "our DFT code", "energy_above_hull_meV_per_atom": 20, "magnetic_order": "none"}, "notes_on_the_results": {"notes": ["The rest of the states lies in shells that aren't named, such as most elements' outer s, or in no orbital, as between the atoms. At the conduction-band bottom it is so large that the named shells are a poor description. Most metals' empty p shells aren't projected on, so their neighbours' counts and shares take in part of that weight.", "The remaining notes are on the crystal's structure and ground state.", "The crystal's relaxation moved far from the starting structure.", "The crystal lies 20 meV per atom above another structure of this formula, one from the Materials Project in space group Pbca."]}, "run_times": {"this_property": ["Our DFT code, r²SCAN single point with density of states (22 atoms, 75 k-points, 726-point k-mesh for the density of states): 46 s on 16 vCPUs (Intel Xeon)."]}}